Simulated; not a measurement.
{"material": "amorphous SiO₂/largely crystalline HfO₂ with an oxide layer of 50% Cs and 50% Hg", "family": "dipole layers between amorphous silica and largely crystalline hafnia", "design": {"dopant": "Hg", "codopant": "Cs", "share": 50}, "added_cations_1e14_per_cm2": {"Cs": 3.63, "Hg": 3.63}, "method": "Learned potentials made this structure. NEP89 quenched the two films, and PET-MAD relaxed them, and then, with every mass set to 25 u, melted the middle of the stack at 5000 K, held it at 3200 K for 4.5 ps, cooled it to 1400 K in 9 ps and then to 100 K, and relaxed it. r²SCAN at 500 eV (PAW, Γ point, dipole correction) then relaxed it for up to 12 steps, towards 0.12 eV/Å. Atoms tagged 0 stayed where the potentials put them, and those tagged 2 moved as one body. The undoped stacks' and crystalline oxides' values were calculated beforehand in the DFT code, with the same PAW files. A threshold shift is the vacuum step of a blank, which is the same stack with a layer of HfO₂, less this stack's.", "check_against_measurements": "This method missed its check: for six elements, differences between mean shifts were 0.32 V off, where 0.25 was allowed and predicting no change gives 0.44. That supports a large change's direction, and not its size. The other quantities are unchecked. No measured shift was compared for Cs. No measured shift was compared for Hg.", "limits": "There is no silicon channel, gate metal or fixed charge, and the layer was put at the interface by hand. The potentials have no explicit long-range electrostatics. PET-MAD's energies favour large dipoles more than r²SCAN's do, so it probably exaggerates differences between layers. The slab's free faces can set its gap. The melt's height is fixed by an assumed volume for each oxide, which the added thickness mostly repeats.", "note": "This is one small glass. Its step scatters from glass to glass by 0.6 to 1.2 V, depending on the layer, so only the mean of many is a prediction. A state's shares are as the DFT code divides it among the atoms, and another division would give other shares.", "zero_of_the_shifts": "The blank only adds HfO₂ to HfO₂, which should shift nothing, yet its vacuum step lies 0.26 ± 0.05 V from that of the stack with no layer, for an unknown cause. So the zero of these shifts is unsure by about that much, and those from the blank were mostly more negative than the measured ones.", "threshold_shift_of_all_cells_V": {"mean": -1.656, "standard_error": 0.107, "cells": 99, "mean_from_the_stack_with_no_layer": -1.392}, "r2SCAN": {"vacuum_step_hafnia_less_silica_eV": -0.988, "slab_gap_eV": 3.049, "highest_filled_state_shares": {"O": 0.76, "Si": 0.02, "Hf": 0.01, "Cs": 0.01, "Hg": 0.18}, "lowest_empty_state_shares": {"O": 0.49, "Si": 0.02, "Hf": 0.09, "Cs": 0.02, "Hg": 0.38}, "threshold_shift_V": -0.936, "largest_force_left_eV_per_angstrom": 0.078, "dopants": {"Cs": {"effective_coordination_number": 5.53, "oxygen_bond_angstrom": 3.114, "share_of_its_oxygens_on_Si": 0.82, "share_of_its_oxygens_on_Hf": 0.18}, "Hg": {"effective_coordination_number": 2.17, "oxygen_bond_angstrom": 2.016, "share_of_its_oxygens_on_Si": 0.38, "share_of_its_oxygens_on_Hf": 0.62}}, "Si_O_Si_bridges": 45, "oxygens_on_one_Si": 6, "O_O_bonds": 0}, "structure_from_the_learned_potentials": {"cell_angstrom": [10.5, 10.5, 30.0], "elements": "O O O O O Si O Si O O O O Si O Si O Si O Si O O O O Si O Si Si Si O Si O O O Si O Si Si O Si Si O O Si O O Si O Si O O O O O O O Si Si O O O O Si O O O O O O Si O O Si O O O O Hf O Hf Hf Hf Hf O O O O O O O Hf O O O O O O Hf O Hf Hf O O O O O O Hf O O O O Hf O Hf O O O Hf O Hf O O O O Hf O O O O O Hf Hf Hf O O Hf Hf O O Hf O Hf Hf Hf Cs O Hg O Cs Cs O O Hg O O Hg Cs Hg", "tags": "11101000101010011001111111101001000111111101001000110011101000000100001011211122222121222121112122121111212211212121222222112212221211111211211211111111111111", "positions_angstrom": [[5.277, 0.964, 10.724], [2.336, 7.879, 10.15], [5.123, 6.628, 10.528], [7.817, 4.798, 8.158], [1.206, 4.764, 11.472], [1.522, 1.25, 6.408], [5.402, 3.393, 7.901], [4.64, 0.647, 6.539], [7.483, 2.027, 11.888], [2.52, 8.545, 5.588], [3.978, 4.46, 9.99], [1.077, 5.396, 6.888], [4.9, 10.409, 9.538], [9.558, 6.74, 8.119], [8.636, 4.002, 7.002], [9.557, 0.878, 9.431], [1.63, 5.908, 12.522], [3.071, 0.876, 6.293], [10.462, 2.067, 8.761], [6.408, 10.325, 12.847], [2.539, 9.372, 12.527], [7.559, 6.913, 9.679], [5.159, 2.095, 13.126], [8.891, 2.095, 12.724], [9.939, 1.027, 12.065], [1.642, 8.598, 11.5], [6.09, 1.23, 12.114], [1.106, 8.886, 6.305], [9.56, 3.529, 12.301], [4.436, 5.568, 5.906], [0.708, 10.421, 5.845], [0.454, 2.936, 10.019], [4.964, 9.688, 5.905], [10.241, 6.297, 6.7], [1.336, 2.779, 5.802], [7.607, 9.214, 12.533], [4.384, 5.42, 11.272], [8.341, 9.714, 11.132], [5.28, 3.665, 13.715], [9.707, 0.003, 10.815], [3.219, 6.028, 12.225], [0.886, 7.31, 12.22], [2.011, 4.146, 6.434], [0.489, 9.543, 10.778], [1.316, 8.785, 7.931], [4.153, 4.334, 8.386], [3.906, 3.882, 14.61], [5.995, 3.208, 6.377], [0.04, 7.7, 5.922], [4.352, 5.691, 7.527], [9.4, 5.108, 10.271], [8.465, 8.903, 13.789], [7.597, 3.036, 6.271], [9.241, 5.176, 6.033], [3.285, 10.126, 9.552], [10.361, 4.066, 11.01], [6.343, 7.669, 10.434], [9.753, 3.099, 7.743], [6.767, 7.912, 11.981], [5.626, 4.54, 5.512], [3.855, 8.33, 7.826], [4.02, 8.399, 6.197], [4.667, 7.1, 5.46], [5.421, 1.825, 5.773], [1.115, 1.322, 7.952], [5.81, 9.061, 9.737], [2.792, 3.655, 7.787], [5.012, 0.698, 8.123], [2.661, 8.774, 8.849], [3.067, 4.83, 5.392], [5.26, 4.55, 12.316], [8.626, 5.834, 9.088], [9.328, 6.392, 17.069], [9.115, 3.142, 20.36], [2.292, 2.08, 24.606], [4.125, 5.644, 18.947], [4.062, 9.467, 20.482], [7.431, 5.583, 18.988], [7.542, 8.477, 24.179], [2.29, 5.891, 23.084], [0.541, 8.478, 24.182], [0.542, 3.227, 24.181], [7.542, 7.004, 22.791], [9.337, 0.387, 20.908], [0.541, 9.729, 22.597], [0.611, 0.343, 18.916], [0.542, 1.756, 22.792], [5.792, 7.332, 24.605], [0.542, 4.479, 22.599], [5.814, 6.973, 19.389], [9.289, 9.771, 24.553], [5.841, 8.346, 20.855], [2.399, 3.086, 20.786], [2.345, 5.607, 20.888], [9.29, 2.08, 24.605], [0.686, 2.849, 18.97], [4.042, 8.477, 24.183], [7.54, 1.754, 22.791], [5.671, 1.479, 18.986], [5.791, 5.891, 23.083], [3.791, 2.924, 18.618], [3.94, 0.38, 18.969], [5.753, 5.61, 20.987], [8.951, 2.416, 17.362], [2.291, 7.33, 24.608], [9.254, 8.374, 20.659], [5.79, 0.642, 23.081], [9.291, 7.33, 24.607], [5.78, 1.703, 17.02], [2.294, 8.368, 20.597], [4.039, 4.477, 22.6], [0.507, 9.428, 20.445], [7.541, 9.728, 22.596], [2.314, 6.965, 19.054], [4.039, 9.727, 22.598], [5.923, 3.154, 20.117], [2.289, 9.772, 24.556], [2.29, 0.642, 23.082], [0.542, 7.005, 22.792], [9.291, 0.642, 23.08], [5.791, 2.081, 24.606], [5.79, 4.523, 24.558], [5.749, 0.372, 20.868], [9.313, 5.637, 20.882], [7.541, 3.226, 24.182], [4.041, 1.755, 22.793], [0.473, 8.114, 18.849], [4.041, 7.003, 22.795], [7.539, 4.478, 22.598], [2.288, 4.522, 24.559], [7.537, 4.376, 20.535], [9.291, 5.891, 23.083], [7.566, 9.548, 20.448], [4.207, 8.146, 18.927], [7.564, 0.593, 19.005], [2.268, 1.632, 19.401], [4.041, 4.306, 20.402], [9.291, 4.52, 24.555], [2.276, 0.369, 20.972], [9.461, 1.6, 19.12], [5.792, 9.772, 24.555], [0.606, 4.296, 20.45], [9.31, 6.906, 19.075], [4.041, 3.226, 24.183], [4.288, 9.188, 14.859], [1.151, 5.343, 13.958], [9.209, 4.395, 17.095], [6.59, 3.918, 14.553], [2.432, 1.713, 11.99], [8.482, 6.024, 13.913], [8.835, 1.83, 14.288], [7.477, 8.139, 18.879], [7.26, 1.884, 15.615], [0.634, 5.612, 18.99], [2.517, 7.233, 17.082], [1.769, 6.235, 15.607], [10.164, 9.752, 15.756], [4.025, 3.45, 16.594]]}, "structure_after_r2SCAN": {"cell_angstrom": [10.5, 10.5, 30.0], "elements": "O O O O O Si O Si O O O O Si O Si O Si O Si O O O O Si O Si Si Si O Si O O O Si O Si Si O Si Si O O Si O O Si O Si O O O O O O O Si Si O O O O Si O O O O O O Si O O Si O O O O Hf O Hf Hf Hf Hf O O O O O O O Hf O O O O O O Hf O Hf Hf O O O O O O Hf O O O O Hf O Hf O O O Hf O Hf O O O O Hf O O O O O Hf Hf Hf O O Hf Hf O O Hf O Hf Hf Hf Cs O Hg O Cs Cs O O Hg O O Hg Cs Hg", "tags": "11101000101010011001111111101001000111111101001000110011101000000100001011211122222121222121112122121111212211212121222222112212221211111211211211111111111111", "positions_angstrom": [[5.346, 1.002, 10.688], [2.362, 7.855, 10.141], [5.108, 6.716, 10.418], [7.817, 4.798, 8.158], [1.291, 4.839, 11.366], [1.522, 1.25, 6.408], [5.402, 3.393, 7.901], [4.64, 0.647, 6.539], [7.638, 2.021, 11.828], [2.52, 8.545, 5.588], [4.017, 4.473, 9.989], [1.077, 5.396, 6.888], [4.921, 10.427, 9.534], [9.558, 6.74, 8.119], [8.636, 4.002, 7.002], [9.566, 0.861, 9.397], [1.742, 5.889, 12.5], [3.071, 0.876, 6.293], [10.462, 2.067, 8.761], [6.454, 10.407, 12.813], [2.564, 9.409, 12.482], [7.588, 6.926, 9.704], [5.3, 2.256, 13.002], [9.065, 2.086, 12.634], [10.089, 1.016, 11.953], [1.677, 8.586, 11.483], [6.197, 1.306, 12.049], [1.106, 8.886, 6.305], [9.712, 3.533, 12.264], [4.436, 5.568, 5.906], [0.708, 10.421, 5.845], [0.509, 2.946, 9.983], [4.964, 9.688, 5.905], [10.241, 6.297, 6.7], [1.336, 2.779, 5.802], [7.613, 9.261, 12.505], [4.484, 5.475, 11.21], [8.371, 9.73, 11.114], [5.562, 3.814, 13.569], [9.755, -0.032, 10.759], [3.332, 6.014, 12.217], [0.988, 7.304, 12.274], [2.011, 4.146, 6.434], [0.486, 9.449, 10.722], [1.316, 8.785, 7.931], [4.153, 4.334, 8.386], [4.232, 4.164, 14.477], [5.995, 3.208, 6.377], [0.04, 7.7, 5.922], [4.352, 5.691, 7.527], [9.424, 5.106, 10.254], [8.457, 8.941, 13.766], [7.597, 3.036, 6.271], [9.241, 5.176, 6.033], [3.308, 10.113, 9.572], [10.452, 4.102, 10.955], [6.359, 7.718, 10.398], [9.753, 3.099, 7.743], [6.733, 7.979, 11.958], [5.626, 4.54, 5.512], [3.855, 8.33, 7.826], [4.02, 8.399, 6.197], [4.667, 7.1, 5.46], [5.421, 1.825, 5.773], [1.115, 1.322, 7.952], [5.869, 9.107, 9.684], [2.792, 3.655, 7.787], [5.012, 0.698, 8.123], [2.661, 8.774, 8.849], [3.067, 4.83, 5.392], [5.52, 4.707, 12.176], [8.626, 5.834, 9.088], [9.872, 6.676, 16.78], [9.643, 3.382, 20.086], [2.833, 2.32, 24.317], [4.676, 5.87, 18.658], [4.585, 9.695, 20.2], [7.972, 5.819, 18.693], [8.082, 8.718, 23.89], [2.831, 6.132, 22.795], [1.082, 8.719, 23.893], [1.082, 3.468, 23.892], [8.083, 7.245, 22.502], [9.871, 0.632, 20.612], [1.082, 9.97, 22.308], [1.132, 0.59, 18.62], [1.083, 1.996, 22.502], [6.333, 7.573, 24.316], [1.083, 4.72, 22.31], [6.348, 7.216, 19.091], [9.83, 10.012, 24.263], [6.372, 8.587, 20.551], [2.907, 3.326, 20.533], [2.883, 5.853, 20.585], [9.831, 2.32, 24.316], [1.206, 3.094, 18.685], [4.583, 8.718, 23.893], [8.081, 1.995, 22.502], [6.194, 1.72, 18.768], [6.331, 6.132, 22.794], [4.306, 3.178, 18.415], [4.46, 0.629, 18.732], [6.297, 5.863, 20.694], [9.362, 2.725, 17.137], [2.832, 7.571, 24.318], [9.79, 8.616, 20.369], [6.331, 0.882, 22.792], [9.832, 7.571, 24.318], [6.156, 1.959, 16.821], [2.829, 8.607, 20.321], [4.58, 4.718, 22.311], [1.044, 9.682, 20.154], [8.082, 9.969, 22.306], [2.844, 7.191, 18.793], [4.58, 9.968, 22.309], [6.458, 3.402, 19.865], [2.83, 10.013, 24.266], [2.831, 0.883, 22.793], [1.082, 7.246, 22.503], [9.832, 0.883, 22.791], [6.332, 2.322, 24.317], [6.331, 4.764, 24.268], [6.293, 0.606, 20.599], [9.843, 5.883, 20.594], [8.082, 3.467, 23.893], [4.582, 1.996, 22.503], [1.02, 8.353, 18.573], [4.582, 7.244, 22.506], [8.08, 4.719, 22.309], [2.829, 4.762, 24.269], [8.069, 4.621, 20.252], [9.832, 6.132, 22.793], [8.102, 9.787, 20.156], [4.723, 8.378, 18.629], [8.085, 0.83, 18.72], [2.782, 1.875, 19.14], [4.568, 4.553, 20.13], [9.831, 4.761, 24.266], [2.786, 0.602, 20.692], [9.978, 1.855, 18.827], [6.332, 10.013, 24.265], [1.123, 4.523, 20.165], [9.847, 7.151, 18.808], [4.582, 3.467, 23.894], [4.575, 8.847, 14.604], [1.3, 5.264, 13.921], [9.684, 4.677, 16.833], [6.916, 3.978, 14.347], [2.521, 1.767, 12.067], [8.711, 6.093, 13.706], [9.139, 1.753, 14.181], [8.016, 8.386, 18.588], [7.626, 1.921, 15.485], [1.157, 5.841, 18.708], [2.992, 7.325, 16.792], [2.053, 6.224, 15.496], [10.518, 9.62, 15.489], [4.435, 3.714, 16.427]]}, "run_times": ["melt and quench of 2 cells with the learned potential PET-MAD, 64 runs (158 atoms): 2,548 to 8,130 s each on 4 vCPUs (AMD EPYC, Intel Xeon).", "r²SCAN relaxation, 119 runs (158 atoms): 164 to 1,508 s each on 16 vCPUs (AMD EPYC, Intel Xeon).", "HSE06 single point, 3 runs (158 atoms): 474 to 675 s each on 16 vCPUs (AMD EPYC)."]}